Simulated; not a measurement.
{"guest": "Mg", "face": "Cu(111)", "about": "Mg in place of Cu, from the face inwards. That bears on whether it gathers at the face of a growing film of Cu, or is buried in it.", "method": "Plane-wave PAW DFT in VASP 6.6.1, with its usual datasets at 450 eV. rev-vdW-DF2 made the structures, from the proposals of the learned potential PET-MAD. RPBE, BEEF-vdW and r²SCAN+rVV10 are single points on those, with all lengths scaled to each one's own lattice. The face is an ideal one, in a small cell with no other defect, and energies are electronic unless they say otherwise. The slab is Cu54, 10.4 Å thick with its lowest 18 atoms held, in a cell of 0.51 nm² by 23.9 Å. Its k-mesh is 3×3 for structures and 7×7 for energies, which are extrapolated from a Gaussian smearing of 0.2 eV, and have a dipole correction. The slab's runs have no spin, and each state was tested for a magnet from one start in rev-vdW-DF2. Against rev-vdW-DF2's, lengths are +2.0% in RPBE, +1.6% in BEEF-vdW, -1.0% in r²SCAN+rVV10. The guest is counted from solid Mg, and the atom that it replaces from solid Cu.", "search": "One Cu atom was replaced in each of 3 of its planes. At each site, PET-MAD relaxed 32 starts up to 1.5 Å off the site, and DFT the lowest one or two that stayed within 2.4 Å of it and left the other atoms on theirs. Any structure in which whole planes of the film had slid was set aside, even if lower, since these values are for the unfaulted film. The guest may be lower between the atoms, on top of the face, or where a neighbour has filled the site, none of which is sought here, and nor is any barrier.", "known_errors": ["Our check against measurements, mostly quoted ones, had only lone atoms in pure metals, with no halogen and only two on a lattice site. It added the interstitials' zero-point energies. For the deepest H's energy against the enthalpy of solution in the bulk, in 14 cases (H), rev-vdW-DF2 was off by a mean 0.11 eV (24% of their mean size), and by 21% in the changes between them, which met our mark. The first figure is 42% in RPBE, 52% in BEEF-vdW and 23% in r²SCAN+rVV10. For the face's state against the deepest, beside the enthalpy of segregation, in 15 cases (C, S, Si and H), rev-vdW-DF2 was off by a mean 0.29 eV (23% of their mean size), and by 56% in the changes between them, which missed our mark. The first figure is 25% in RPBE, 25% in BEEF-vdW and 30% in r²SCAN+rVV10. Those on a lattice site were off by 0.70 eV (50%) and 0.75 eV (79%), against measurements that we had marked beforehand as weak.", "In random samples, the differences between a case's states and tops moved by a mean 0.01 eV (1% of their mean size) and at most 0.10 eV, in 174 cases, with two more k-points each way in rev-vdW-DF2. Lone atoms' formation energies then moved by a mean 0.01 eV (1% of their mean size) and at most 0.14 eV, in 171 cases. The Bader charges' grid wasn't tested.", "Our DFT code, a second code with its own datasets, differed on the energies between states and tops by a mean 0.02 eV (1% of their mean size) and at most 0.14 eV, in 122 cases, and in r²SCAN+rVV10 by a mean 0.02 eV (1% of their mean size) and at most 0.15 eV, in 122 cases. It didn't repeat the formation energies.", "On lattice sites, a larger slab moved those differences in rev-vdW-DF2 by a mean 0.11 eV (13% of their mean size) and at most 0.53 eV, in 18 cases, and the formation energies by a mean 0.09 eV (5% of their mean size) and at most 0.59 eV, in 20 cases.", "Between the atoms, a larger slab moved those differences in rev-vdW-DF2 by a mean 0.08 eV (4% of their mean size) and at most 0.37 eV, in 9 cases, and the formation energies by a mean 0.05 eV (4% of their mean size) and at most 0.20 eV, in 9 cases.", "With three times the starts, on the same potential, 1 of 119 states and 1 of 15 tops were new or over 0.05 eV lower."], "sites": [{"site_under_the_outermost_atoms_Å": 0.0, "the_guest_lies": "in the site", "formation_energy_eV": {"rev-vdW-DF2": -0.66, "RPBE": -0.45, "BEEF-vdW": -0.5, "r²SCAN+rVV10": -0.58, "range": "0.21 eV, 38% of their mean size", "signs": "agree"}, "energy_over_that_at_4.1_Å_eV": {"rev-vdW-DF2": -0.57, "RPBE": -0.36, "BEEF-vdW": -0.37, "r²SCAN+rVV10": -0.67, "range": "0.31 eV, 63% of their mean size", "signs": "agree"}, "in_rev-vdW-DF2": {"move_off_the_site_Å": 0.55, "height_over_the_clean_face's_outermost_atoms_Å": 0.55, "nearest_neighbours_Å": {"Cu": [2.64, 2.64, 2.64, 2.64, 2.64, 2.64, 2.97, 2.97, 2.98]}, "bader_charge_e": 1.36, "largest_move_of_a_film_atom_Å": 0.04, "it_and_its_neighbours_Å": "Mg 0.00 0.00 0.55; Cu 2.58 0.00 -0.02; Cu 1.29 2.23 -0.02; Cu 1.29 -2.23 -0.02; Cu -1.29 2.23 -0.02; Cu -1.29 -2.23 -0.02; Cu -2.58 0.00 -0.02; Cu -1.26 0.73 -2.04; Cu 0.00 -1.46 -2.04; Cu 1.27 0.73 -2.04"}}, {"site_under_the_outermost_atoms_Å": 2.1, "the_guest_lies": "in the site", "formation_energy_eV": {"rev-vdW-DF2": -0.14, "RPBE": -0.13, "BEEF-vdW": -0.16, "r²SCAN+rVV10": 0.05, "range": "0.21 eV, 175% of their mean size", "signs": "differ"}, "energy_over_that_at_4.1_Å_eV": {"rev-vdW-DF2": -0.05, "RPBE": -0.03, "BEEF-vdW": -0.03, "r²SCAN+rVV10": -0.04, "range": "0.02 eV, of values near zero", "signs": "too near zero to tell"}, "in_rev-vdW-DF2": {"move_off_the_site_Å": 0.07, "height_over_the_clean_face's_outermost_atoms_Å": -1.98, "nearest_neighbours_Å": {"Cu": [2.58, 2.58, 2.58, 2.58, 2.58, 2.58, 2.59, 2.59, 2.59, 2.64, 2.64, 2.64]}, "bader_charge_e": 1.5, "largest_move_of_a_film_atom_Å": 0.13, "it_and_its_neighbours_Å": "Mg 0.00 0.00 -1.98; Cu -1.29 -2.23 -2.02; Cu -1.29 2.24 -2.02; Cu -2.58 0.00 -2.02; Cu 1.29 -2.23 -2.02; Cu 1.29 2.24 -2.02; Cu 2.58 0.00 -2.02; Cu -1.29 -0.74 0.13; Cu 1.30 -0.74 0.13; Cu 0.00 1.50 0.13; Cu 0.00 -1.49 -4.16; Cu -1.29 0.75 -4.16; Cu 1.29 0.75 -4.16"}}, {"site_under_the_outermost_atoms_Å": 4.1, "the_guest_lies": "in the site", "formation_energy_eV": {"rev-vdW-DF2": -0.09, "RPBE": -0.09, "BEEF-vdW": -0.13, "r²SCAN+rVV10": 0.09, "range": "0.22 eV, of values near zero", "signs": "differ"}, "in_rev-vdW-DF2": {"move_off_the_site_Å": 0.04, "height_over_the_clean_face's_outermost_atoms_Å": -4.1, "nearest_neighbours_Å": {"Cu": [2.58, 2.58, 2.58, 2.58, 2.58, 2.58, 2.61, 2.61, 2.61, 2.61, 2.61, 2.61]}, "bader_charge_e": 1.5, "largest_move_of_a_film_atom_Å": 0.09, "it_and_its_neighbours_Å": "Mg 0.00 0.00 -4.10; Cu -1.29 -2.23 -4.12; Cu -2.58 0.00 -4.12; Cu 1.29 -2.23 -4.12; Cu -1.29 2.24 -4.12; Cu 1.29 2.24 -4.12; Cu 2.58 0.00 -4.12; Cu -1.30 -0.75 -1.97; Cu 0.00 1.50 -1.97; Cu 1.30 -0.75 -1.97; Cu 0.00 -1.49 -6.25; Cu -1.29 0.75 -6.25; Cu 1.29 0.75 -6.25"}}], "run_times": ["rev-vdW-DF2 single points on a crystal at several volumes in VASP, 2 runs (1 to 2 atoms): 406 to 495 s each on 16 vCPUs (AMD EPYC).", "RPBE single points on a crystal at several volumes in VASP, 2 runs (1 to 2 atoms): 24 to 32 s each on 16 vCPUs (AMD EPYC).", "BEEF-vdW single points on a crystal at several volumes in VASP, 2 runs (1 to 2 atoms): 333 to 449 s each on 16 vCPUs (AMD EPYC).", "r²SCAN+rVV10 single points on a crystal at several volumes in VASP, 2 runs (1 to 2 atoms): 81 to 168 s each on 16 vCPUs (AMD EPYC).", "a search with the learned potential PET-MAD, 4 runs (54 atoms): 35 to 53 s each on 16 vCPUs (AMD EPYC, Intel Xeon).", "rev-vdW-DF2 relaxation of a slab in VASP, with the learned potential PET-MAD choosing the steps, 5 runs (54 atoms): 511 to 688 s each on 16 vCPUs (AMD EPYC).", "rev-vdW-DF2 single point on a slab in VASP, with Bader's charges by critic2, 4 runs (54 atoms): 670 to 986 s each on 16 vCPUs (AMD EPYC, Intel Xeon).", "RPBE, BEEF-vdW and r²SCAN+rVV10 single points on a slab in VASP, 4 runs (54 atoms): 3,751 to 8,490 s each on 16 vCPUs (AMD EPYC, Intel Xeon).", "rev-vdW-DF2 test for spin in VASP, 4 runs (54 atoms): 893 to 1,122 s each on 16 vCPUs (AMD EPYC, Intel Xeon)."]}